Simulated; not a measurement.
{"series": "Knocking atoms off bare IrO₂(110), along the normal", "what_changes": "the kicked atoms", "about": "These values are gathered from the members' own records, and the series may have further members that aren't given here. A pair of members is compared in the methods that have both. The methods disagree on it if two put it in opposite orders, each by more than any stated margin, and it's otherwise too close to tell if one is within that margin. Signs are counted likewise. A percentage is null where the mean size is within the margin. Agreement between methods doesn't show that they're right.", "quantities": [{"quantity": "the frozen removal energy, in eV", "methods_and_checks": ["In VASP, on few k-points. The energy to take the kicked atoms far away with every atom frozen, theirs and the slab's, as single points on the r²SCAN structure. The slab and the free atoms are each neutral, and each the lowest that a few starting spins led to. The other methods start from r²SCAN's electronic states, and only rVV10 has long-range dispersion. Nothing relaxes, so it's more than a desorption energy. It can't be measured."], "members": [{"member": "Ir from atom 78, with 5 bonds to O", "note": "Its own record lists doubts.", "r²SCAN": 9.7, "r²SCAN+rVV10": 10.09, "PBEsol": 10.26, "RPBE": 7.65}, {"member": "O from atom 102, with 2 bonds to Ir", "note": "Its own record lists doubts.", "r²SCAN": 5.59, "r²SCAN+rVV10": 5.71, "PBEsol": 6.3, "RPBE": 5.28}], "agreement": {"margin": 0.1, "all methods": {"on_each_member's_sign": {"agree": 2, "disagree": 0}, "on_each_pair's_order": {"agree": 1, "disagree": 0}}, "r²SCAN+rVV10 against r²SCAN": {"on_each_member's_sign": {"agree": 2, "disagree": 0}, "on_each_pair's_order": {"agree": 1, "disagree": 0}, "mean_difference": 0.255, "mean_absolute_difference_as_percent_of_the_mean_size": 3.3, "mean_absolute_difference_in_changes_between_members_as_percent_of_their_mean_size": 6.6}, "PBEsol against r²SCAN": {"on_each_member's_sign": {"agree": 2, "disagree": 0}, "on_each_pair's_order": {"agree": 1, "disagree": 0}, "mean_difference": 0.635, "mean_absolute_difference_as_percent_of_the_mean_size": 8.3, "mean_absolute_difference_in_changes_between_members_as_percent_of_their_mean_size": 3.6}, "RPBE against r²SCAN": {"on_each_member's_sign": {"agree": 2, "disagree": 0}, "on_each_pair's_order": {"agree": 1, "disagree": 0}, "mean_difference": -1.18, "mean_absolute_difference_as_percent_of_the_mean_size": 15.4, "mean_absolute_difference_in_changes_between_members_as_percent_of_their_mean_size": 42.3}}}]}